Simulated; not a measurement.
{"formula": "CuGa5Te8", "space_group": "P-42m", "property": "orbital make-up of the electronic states", "method": {"name": "r²SCAN+rVV10, with Löwdin's projections of the states", "program": "our DFT code", "known_error": "In our tests on 61 crystals, our DFT code and VASP agreed within 0.05 eV on a centre and 1 point on a share nine times in ten, but another choice of orbitals often changes a share by 10 to 60% of itself, and typically moves a centre by 0.1 eV, or by 0.3 for an early metal's d and 0.7 for a metal's p."}, "notes": ["Our DFT code projects the states on free atoms' orbitals, made orthogonal by Löwdin's method, and our own script averages over energy, so counts and shares are approximate.", "A shell's centre is the mean energy of the middle 80% of its filled states, over all its element's atoms, and its marks are the means around their 10% and 90% points. Its count includes its share of the bonds, so a formally empty shell has one too.", "Energies are from the valence-band top, and states are counted down to −12 eV, or −17 for Ga 4s, Ga 4p, Te 5s and Te 5p. A shell may have gaps between its marks, so its centre is a mean and needn't be a level. Weight in a distant band can pull a mark far out, and the centre too.", "The shares of the highest filled and the lowest empty state are means over any states that are degenerate with them. Those within 0.3 eV can differ, since a flatter band nearby can outweigh that state.", "The rest of the states lies in shells that aren't named, such as most elements' outer s, or in no orbital, as between the atoms. Most metals' empty p shells aren't projected on, so their neighbours' counts and shares take in part of that weight.", "These states are calculated without spin–orbit coupling, which would split Te 5p.", "The remaining notes are on the crystal's structure and ground state.", "r²SCAN+rVV10 puts Cu's and Ag's filled d levels too high, so such a compound's gap is typically 0.6 to 1.1 eV too narrow, and can close.", "With spin–orbit coupling a gap in r²SCAN+rVV10 is usually too narrow, so it needn't be nearer the real one than the gap without."], "caution": "The crystal's structure or ground state is in some doubt; see the notes after the results.", "values": {"filled_shells": {"Cu 3d": {"electrons_per_atom": 9.8, "centre_eV": -2.01, "lower_mark_eV": -3.1, "upper_mark_eV": -0.7}, "Ga 4s": {"electrons_per_atom": 1.2, "centre_eV": -7.37, "lower_mark_eV": -12.2, "upper_mark_eV": -4.2}, "Ga 4p": {"electrons_per_atom": 1.9, "centre_eV": null, "lower_mark_eV": null, "upper_mark_eV": -1.8}, "Te 5s": {"electrons_per_atom": 1.7, "centre_eV": -11.39, "lower_mark_eV": -12.5, "upper_mark_eV": -6.6}, "Te 5p": {"electrons_per_atom": 4.3, "centre_eV": -2.96, "lower_mark_eV": -6.0, "upper_mark_eV": -0.9}}, "shares_within_0.3_eV_of_the_valence_band_top_percent": {"Te 5p": 74, "Cu 3d": 18, "Ga 4p": 4, "Ga 4s": 1, "Te 5s": 1, "the rest": 2}, "shares_within_0.3_eV_of_the_conduction_band_bottom_percent": {"Te 5p": 44, "Ga 4s": 35, "Ga 4p": 7, "Te 5s": 4, "Cu 3d": 3, "the rest": 8}, "shares_of_the_highest_filled_state_percent": {"Te 5p": 79, "Cu 3d": 15, "Ga 4p": 4, "the rest": 2}, "shares_of_the_lowest_empty_state_percent": {"Te 5p": 48, "Ga 4s": 36, "Cu 3d": 4, "Ga 4p": 2, "the rest": 10}}, "structure": {"cell": {"a": 5.9, "c": 11.951}, "sites": [["Cu", "1a", 0, 0, 0], ["Ga", "1b", 0.5, 0.5, 0.5], ["Ga", "4m", 0, 0.5, 0.2437], ["Te", "4n", 0.2311, 0.2311, 0.3838], ["Te", "4n", 0.261, 0.261, 0.8867]], "relaxed_in": "r²SCAN+rVV10", "starting_structure": "a calculated one from the Materials Project"}, "ground_state": {"method": "r²SCAN+rVV10", "program": "our DFT code", "energy_above_hull_meV_per_atom": 7, "magnetic_order": "none"}, "notes_on_the_results": {"notes": ["Part of Ga 4p lies far down, among the s bands, which pull its lower mark down to −11.8 eV, and can pull its centre too, which comes out at −5.05 eV, so neither is given as a value.", "The remaining notes are on the crystal's structure and ground state.", "The crystal lies 7 meV per atom above another structure of this formula, one built by analogy with a form of CuIn₅Te₈, in space group C2."]}, "run_times": {"this_property": ["Our DFT code, r²SCAN+rVV10 single point with density of states (14 atoms, 75 k-points, 500-point k-mesh for the density of states): 50 s on 16 vCPUs (AMD EPYC)."]}}